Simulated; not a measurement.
{"formula": "Cs2CdSnO4", "space_group": "I-4", "property": "orbital make-up of the electronic states", "method": {"name": "r²SCAN, with Löwdin's projections of the states", "program": "our DFT code", "known_error": "In our tests on 61 crystals, our DFT code and VASP agreed within 0.05 eV on a centre and 1 point on a share nine times in ten, but another choice of orbitals often changes a share by 10 to 60% of itself, and typically moves a centre by 0.1 eV, or by 0.3 for an early metal's d and 0.7 for a metal's p."}, "notes": ["Our DFT code projects the states on free atoms' orbitals, made orthogonal by Löwdin's method, and our own script averages over energy, so counts and shares are approximate.", "A shell's centre is the mean energy of the middle 80% of its filled states, over all its element's atoms, and its marks are the means around their 10% and 90% points. Its count includes its share of the bonds, so a formally empty shell has one too.", "What a shell has below the lowest energy that is counted, as in the 2s bands of N, O and F, is left out, so its count can be short.", "In our tests against measurement (in arXiv:1505.05245 and arXiv:2007.11150), r²SCAN put the d states of Zn and Cd 1.6 to 3.2 eV too high.", "Energies are from the valence-band top, and states are counted down to −12 eV, or −17 for Cs 5p, Cd 4d and Sn 5s. A shell may have gaps between its marks, so its centre is a mean and needn't be a level. Weight in a distant band can pull a mark far out, and the centre too.", "The shares of the highest filled and the lowest empty state are means over any states that are degenerate with them. Those within 0.3 eV can differ, since a flatter band nearby can outweigh that state.", "The empty d shell of Cs isn't projected on, so the other atoms' shares take in part of that weight.", "These states are calculated without spin–orbit coupling, which would split Cs 5p and Sn 5p.", "The remaining notes are on the crystal's structure and ground state.", "The gap of an oxide of Zn, Cd, In or tetravalent Sn in r²SCAN is often half the real one."], "caution": "Some of these results are doubtful; see the notes after them.", "values": {"filled_shells": {"Cs 5p": {"electrons_per_atom": 5.9, "centre_eV": -7.03, "lower_mark_eV": -7.6, "upper_mark_eV": -6.2}, "Cd 4d": {"electrons_per_atom": 10.0, "centre_eV": -6.16, "lower_mark_eV": -6.6, "upper_mark_eV": -4.6}, "Sn 5s": {"electrons_per_atom": 0.6, "centre_eV": -5.22, "lower_mark_eV": -6.8, "upper_mark_eV": -4.0}, "Sn 5p": {"electrons_per_atom": 1.0, "centre_eV": -2.48, "lower_mark_eV": -5.5, "upper_mark_eV": -1.2}, "O 2p": {"electrons_per_atom": 5.2, "centre_eV": -1.23, "lower_mark_eV": -4.2, "upper_mark_eV": -0.3}}, "shares_within_0.3_eV_of_the_valence_band_top_percent": {"O 2p": 91, "Cd 4d": 5, "the rest": 4}, "shares_within_0.3_eV_of_the_conduction_band_bottom_percent": {"O 2p": 18, "Sn 5s": 10, "the rest": 72}, "shares_of_the_highest_filled_state_percent": {"O 2p": 90, "Cd 4d": 7, "the rest": 3}, "shares_of_the_lowest_empty_state_percent": {"O 2p": 16, "Sn 5s": 9, "the rest": 75}}, "structure": {"cell": {"a": 6.394, "c": 8.29}, "sites": [["Cs", "2a", 0, 0, 0], ["Cs", "2c", 0, 0.5, 0.25], ["Cd", "2b", 0, 0, 0.5], ["Sn", "2d", 0, 0.5, 0.75], ["O", "8g", 0.1275, 0.2726, 0.6245]], "relaxed_in": "r²SCAN", "starting_structure": "a calculated one, made by putting other elements into a structure from the Materials Project or the Crystallography Open Database and relaxing it with the learned potential PET-OMat"}, "ground_state": {"method": "r²SCAN", "program": "our DFT code", "energy_above_hull_meV_per_atom": 49, "magnetic_order": "none"}, "notes_on_the_results": {"notes": ["The highest energy at which Cs 5p holds most of the states is −6.44 eV, with no empty range between that and the next filled states.", "The rest of the states lies in shells that aren't named, such as most elements' outer s, or in no orbital, as between the atoms. At the conduction-band bottom it is so large that the named shells are a poor description. Most metals' empty p shells aren't projected on, so their neighbours' counts and shares take in part of that weight."]}, "run_times": {"this_property": ["Our DFT code, r²SCAN single point with density of states (8 atoms, 6×6×6 k-mesh, 12×12×12 k-mesh for the density of states): 41 s on 16 vCPUs (Intel Xeon)."]}}